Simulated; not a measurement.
{"material": "amorphous Sc₀.₈Si₀.₂O₁.₁₆N₀.₂₉ on GaN", "family": "amorphous insulators on GaN and silicon carbide", "design": {"channel": "GaN", "host": "Sc", "guest": "Si", "share": 0.2, "nitrogen": 0.2}, "what": "one cell of amorphous Sc₀.₈Si₀.₂O₁.₁₆N₀.₂₉", "formula": "Sc36N14O51Si9", "method": "Quenched from the melt with the learned potential PET-MAD, which also gave the vibrations, and relaxed with its cell in r²SCAN (our DFT code). The gap with vibrations is from one snapshot, so its difference from the gap at rest is noisy. A gap is at Γ. It passes over one filled level for every 20 anions, and up to as many empty ones that are spread over fewer than ten atoms. Our DFT code is version 0.2.0, and VASP is version 6.6.1, in our patched build r10. PET-MAD gives forces in two ways, as the gradient of its energy and by a quicker direct prediction, which needn't agree with it. This cell was quenched with the gradient, and the glasses in the method's own check against measurements with the direct forces. The optical permittivity is from r²SCAN in VASP.", "check_against_measurements": {"summary": "Barriers for holes were compared with 18 photoemission values from three groups, mostly of simple oxides on GaN. A change of insulator within one group's values was 0.63 eV off, against 1.03 eV for predicting no change, but among the metal oxides alone it was hardly better than predicting no change. Barriers for electrons failed the same check (1.6 eV off, no better than no change), and oxynitrides, the interface's own dipole and the other properties are unchecked.", "properties": {"barrier for holes": {"bar": "missed, with an error in a change of 0.63 eV, where 0.5 was allowed and predicting no change gives 1.03", "least_change_taken_as_resolved": "0.65 eV"}}, "failed": {"barrier for electrons": "an error in a change of 1.63 eV, against a bar of 0.50 and 1.60 for predicting no change"}}, "known_limit": "Against 12 measured cases on GaN and SiC, ten of this method's conduction edges were within about 0.8 eV, as often high as low. MgO's was about 3 eV too low, and that of an oxide of Al and Ti 1.5 eV too high. So a change in the barrier for electrons between insulators was no better than predicting none.", "caveats": ["By our own rule, a cell is partly crystallised if its cations' strongest Bragg peak is over half a perfect crystal's. Glassy ones have 0.15 to 0.4 of it, and some lie between.", "The hybrid's gaps of these glasses can miss those of real films by about 2 eV either way. Silica's is 9.9 eV against a measured 8.9 (Afanas'ev and Stesmans, 2000), and MgO's barriers on GaN are 2.3 eV for holes and 0.1 for electrons, against a measured 1.2 and 2.8 (Supardan and colleagues, 2019)."], "quench_ps": 13.8, "partly_crystallised": false, "density_g_cm3": 3.462, "optical_permittivity_zz": 4.177, "gap_ev": {"r2scan": 3.663, "hse06": 4.74, "dielectric_dependent_pbe0": 5.404, "dielectric_dependent_pbe0_with_vibrations": 5.164}, "cations": {"Sc": {"anions_around": 5.611, "median_bond_angstrom": 2.122}, "Si": {"anions_around": 4.0, "median_bond_angstrom": 1.686}}, "largest_force_left_ev_angstrom": 0.038, "structure_from_learned_potential": {"lattice_angstrom": [[11.156, 0.0, 0.0], [0.0, 11.156, 0.0], [0.0, 0.0, 11.156]], "sites_fractional": [["Sc", 0.245, 0.9207, 0.8862], ["O", 0.7507, 0.2472, 0.2137], ["O", 0.3082, 0.3794, 0.6236], ["Sc", 0.5597, 0.2841, 0.4661], ["O", 0.3563, 0.7326, 0.2702], ["Sc", 0.6459, 0.0904, 0.2345], ["O", 0.2689, 0.2223, 0.1397], ["O", 0.0231, 0.6002, 0.0542], ["Si", 0.3034, 0.661, 0.8916], ["O", 0.9955, 0.2905, 0.218], ["O", 0.4337, 0.6799, 0.9678], ["O", 0.7969, 0.5443, 0.7243], ["O", 0.4695, 0.8895, 0.5703], ["Sc", 0.7229, 0.6942, 0.6005], ["N", 0.7704, 0.1016, 0.4841], ["Sc", 0.7019, 0.6262, 0.8597], ["Si", 0.5886, 0.2145, 0.9488], ["Sc", 0.324, 0.2784, 0.2947], ["Si", 0.1889, 0.406, 0.8761], ["O", 0.2626, 0.1023, 0.342], ["Sc", 0.64, 0.5547, 0.3955], ["O", 0.4784, 0.1384, 0.5399], ["O", 0.4839, 0.1598, 0.8609], ["Si", 0.0509, 0.7246, 0.9804], ["O", 0.1359, 0.674, 0.3558], ["Sc", 0.8558, 0.5936, 0.1506], ["N", 0.3313, 0.6809, 0.7386], ["Sc", 0.4153, 0.5291, 0.6322], ["O", 0.0516, 0.0426, 0.5201], ["Sc", 0.9831, 0.559, 0.688], ["N", 0.027, 0.1579, 0.7338], ["N", 0.2717, 0.8485, 0.456], ["Si", 0.0004, 0.8252, 0.7321], ["Sc", 0.9773, 0.8937, 0.2258], ["Sc", 0.491, 0.7046, 0.1538], ["O", 0.9486, 0.2721, 0.4639], ["Sc", 0.8664, 0.3715, 0.3172], ["Sc", 0.6142, 0.0064, 0.5353], ["O", 0.1003, 0.4421, 0.7612], ["O", 0.4182, 0.9132, 0.8398], ["O", 0.5112, 0.2218, 0.2866], ["O", 0.5956, 0.8421, 0.0982], ["Sc", 0.0798, 0.1692, 0.377], ["N", 0.132, 0.9105, 0.726], ["O", 0.9723, 0.5153, 0.276], ["Sc", 0.723, 0.8461, 0.3299], ["Sc", 0.967, 0.6646, 0.4275], ["O", 0.5147, 0.3161, 0.0277], ["O", 0.7336, 0.3453, 0.4629], ["O", 0.1779, 0.0628, 0.978], ["Sc", 0.4601, 0.4892, 0.9754], ["Sc", 0.8934, 0.1479, 0.1409], ["O", 0.6757, 0.0255, 0.7127], ["Sc", 0.7793, 0.8493, 0.0607], ["O", 0.0428, 0.0662, 0.224], ["N", 0.8041, 0.9848, 0.1956], ["Sc", 0.8416, 0.13, 0.7943], ["O", 0.7686, 0.6647, 0.0112], ["N", 0.2486, 0.1223, 0.6286], ["N", 0.2566, 0.2722, 0.8436], ["N", 0.009, 0.7295, 0.6108], ["Sc", 0.3391, 0.1797, 0.9832], ["Sc", 0.1939, 0.4997, 0.4169], ["O", 0.9767, 0.8348, 0.0439], ["Si", 0.2292, 0.784, 0.3253], ["O", 0.7349, 0.4834, 0.2425], ["Si", 0.8194, 0.2367, 0.5244], ["O", 0.9316, 0.8491, 0.3938], ["Sc", 0.5928, 0.3704, 0.2014], ["Sc", 0.0782, 0.1918, 0.9069], ["N", 0.5564, 0.634, 0.5588], ["O", 0.6109, 0.1111, 0.049], ["O", 0.5199, 0.528, 0.1363], ["O", 0.729, 0.9488, 0.9181], ["O", 0.5381, 0.3536, 0.639], ["Sc", 0.4798, 0.7971, 0.7225], ["O", 0.9109, 0.1523, 0.962], ["Sc", 0.5274, 0.958, 0.9793], ["Sc", 0.8861, 0.9578, 0.529], ["O", 0.314, 0.6081, 0.5043], ["Sc", 0.2256, 0.0373, 0.1701], ["N", 0.6636, 0.7758, 0.7643], ["Sc", 0.6848, 0.3851, 0.7318], ["O", 0.5866, 0.9674, 0.3514], ["O", 0.9884, 0.7176, 0.8406], ["N", 0.2821, 0.5127, 0.9236], ["O", 0.5819, 0.4955, 0.843], ["Sc", 0.3893, 0.2289, 0.6982], ["O", 0.1865, 0.3078, 0.432], ["O", 0.1674, 0.8695, 0.2256], ["Sc", 0.0943, 0.438, 0.1508], ["O", 0.5125, 0.4279, 0.3702], ["O", 0.8003, 0.6088, 0.4618], ["O", 0.8371, 0.747, 0.2213], ["N", 0.1976, 0.7554, 0.9514], ["Si", 0.7358, 0.9084, 0.7773], ["O", 0.8125, 0.2679, 0.6678], ["N", 0.8813, 0.9216, 0.7273], ["Sc", 0.2075, 0.747, 0.5968], ["O", 0.7003, 0.2612, 0.8709], ["O", 0.7271, 0.8552, 0.5156], ["Sc", 0.145, 0.3063, 0.6263], ["O", 0.5888, 0.7104, 0.3194], ["O", 0.376, 0.0061, 0.0615], ["O", 0.0909, 0.3652, 0.9814], ["Sc", 0.3343, 0.0238, 0.4954], ["O", 0.2408, 0.443, 0.2502], ["Si", 0.1138, 0.0549, 0.659], ["Sc", 0.4473, 0.7489, 0.4438], ["O", 0.0493, 0.5078, 0.5294]]}, "structure_after_r2scan": {"lattice_angstrom": [[11.1, 0.148, 0.251], [0.148, 11.135, 0.178], [0.251, 0.178, 11.198]], "sites_fractional": [["Sc", 0.2331, 0.922, 0.8734], ["O", 0.7465, 0.248, 0.2211], ["O", 0.3059, 0.3818, 0.6052], ["Sc", 0.5522, 0.2909, 0.4704], ["O", 0.3647, 0.7329, 0.2694], ["Sc", 0.6377, 0.0917, 0.2344], ["O", 0.2514, 0.2299, 0.1385], ["O", 0.0247, 0.601, 0.0522], ["Si", 0.3047, 0.663, 0.8901], ["O", 0.9967, 0.2908, 0.2259], ["O", 0.4283, 0.6775, 0.9708], ["O", 0.8009, 0.5364, 0.7256], ["O", 0.4583, 0.8878, 0.5671], ["Sc", 0.7245, 0.6869, 0.6032], ["N", 0.7673, 0.0965, 0.4832], ["Sc", 0.7066, 0.6162, 0.8678], ["Si", 0.5891, 0.2183, 0.9557], ["Sc", 0.3203, 0.2727, 0.2882], ["Si", 0.1906, 0.4081, 0.8746], ["O", 0.2591, 0.1, 0.3385], ["Sc", 0.6467, 0.5556, 0.3991], ["O", 0.4736, 0.1397, 0.5369], ["O", 0.4908, 0.1592, 0.8704], ["Si", 0.048, 0.7252, 0.9739], ["O", 0.1485, 0.6672, 0.3574], ["Sc", 0.8587, 0.5959, 0.1499], ["N", 0.3381, 0.6908, 0.7385], ["Sc", 0.4172, 0.5335, 0.6398], ["O", 0.0451, 0.0464, 0.5237], ["Sc", 0.9849, 0.5586, 0.6892], ["N", 0.0241, 0.1567, 0.7439], ["N", 0.2686, 0.8522, 0.4482], ["Si", 0.9951, 0.8242, 0.7254], ["Sc", 0.9775, 0.8907, 0.217], ["Sc", 0.5004, 0.7049, 0.1488], ["O", 0.9435, 0.2706, 0.4698], ["Sc", 0.8705, 0.377, 0.3261], ["Sc", 0.6084, 0.0031, 0.532], ["O", 0.1028, 0.4439, 0.7621], ["O", 0.4104, 0.9183, 0.8487], ["O", 0.5059, 0.2289, 0.2909], ["O", 0.5945, 0.8461, 0.0861], ["Sc", 0.0762, 0.1697, 0.3756], ["N", 0.1247, 0.9087, 0.72], ["O", 0.9774, 0.5176, 0.2775], ["Sc", 0.7252, 0.8441, 0.3294], ["Sc", 0.9756, 0.6571, 0.4258], ["O", 0.5062, 0.3149, 0.0345], ["O", 0.7276, 0.3442, 0.4718], ["O", 0.1853, 0.0619, 0.9788], ["Sc", 0.4594, 0.4895, 0.9779], ["Sc", 0.8907, 0.1505, 0.1505], ["O", 0.6332, 0.9937, 0.71], ["Sc", 0.7784, 0.8544, 0.0554], ["O", 0.0384, 0.0635, 0.2291], ["N", 0.8006, 0.9848, 0.1957], ["Sc", 0.846, 0.1251, 0.8123], ["O", 0.7725, 0.6685, 0.0113], ["N", 0.2435, 0.1214, 0.6273], ["N", 0.2586, 0.273, 0.8399], ["N", 0.0117, 0.7284, 0.6071], ["Sc", 0.3378, 0.1855, 0.9871], ["Sc", 0.2159, 0.4969, 0.4232], ["O", 0.9752, 0.84, 0.034], ["Si", 0.2332, 0.7828, 0.3222], ["O", 0.7411, 0.4841, 0.2459], ["Si", 0.8123, 0.2287, 0.5278], ["O", 0.935, 0.8398, 0.3865], ["Sc", 0.5975, 0.3763, 0.2068], ["Sc", 0.0809, 0.1943, 0.9105], ["N", 0.561, 0.6315, 0.5605], ["O", 0.6203, 0.1122, 0.0516], ["O", 0.5384, 0.5306, 0.1255], ["O", 0.7357, 0.9598, 0.9061], ["O", 0.5312, 0.3523, 0.6462], ["Sc", 0.4846, 0.8096, 0.7263], ["O", 0.9139, 0.1541, 0.9725], ["Sc", 0.5252, 0.9713, 0.9744], ["Sc", 0.8866, 0.9509, 0.5202], ["O", 0.3215, 0.6149, 0.5101], ["Sc", 0.225, 0.0357, 0.1714], ["N", 0.6682, 0.7653, 0.7717], ["Sc", 0.682, 0.3831, 0.7291], ["O", 0.5808, 0.963, 0.3519], ["O", 0.9852, 0.7171, 0.8373], ["N", 0.2851, 0.512, 0.9143], ["O", 0.5805, 0.4947, 0.8416], ["Sc", 0.3835, 0.2278, 0.6952], ["O", 0.184, 0.3046, 0.428], ["O", 0.1688, 0.8642, 0.2192], ["Sc", 0.1029, 0.4338, 0.1548], ["O", 0.5174, 0.4373, 0.371], ["O", 0.808, 0.6014, 0.4639], ["O", 0.8384, 0.7507, 0.2142], ["N", 0.1938, 0.7567, 0.9452], ["Si", 0.7294, 0.9029, 0.7725], ["O", 0.7997, 0.2477, 0.6714], ["N", 0.8741, 0.923, 0.7154], ["Sc", 0.2125, 0.7523, 0.5965], ["O", 0.7029, 0.268, 0.878], ["O", 0.7268, 0.8497, 0.5141], ["Sc", 0.1411, 0.3135, 0.6183], ["O", 0.5949, 0.7099, 0.3154], ["O", 0.3877, 0.0254, 0.0798], ["O", 0.0919, 0.3676, 0.9838], ["Sc", 0.3329, 0.025, 0.4916], ["O", 0.2504, 0.4451, 0.2503], ["Si", 0.1071, 0.0568, 0.6582], ["Sc", 0.4509, 0.7521, 0.4413], ["O", 0.0604, 0.4988, 0.5337]]}, "run_times": ["r²SCAN and HSE06 on the channel's crystal in our DFT code (4 atoms): 11 s on 16 vCPUs (Intel Xeon).", "melt and quench of the insulator on the channel with PET-MAD, 10 runs (299 atoms): 839 to 1,743 s each on 16 vCPUs (AMD EPYC, Intel Xeon).", "r²SCAN relaxation of the stack in our DFT code, 10 runs (389 atoms): 345 to 870 s each on 16 vCPUs (AMD EPYC, Intel Xeon).", "melt, quench and vibrations of the glass with PET-MAD, on its energy's gradient, 6 runs (110 atoms): 2,715 to 3,529 s each on 4 vCPUs (AMD EPYC, Intel Xeon).", "r²SCAN relaxation of the glass in our DFT code, 6 runs (110 atoms): 103 to 749 s each on 16 vCPUs (AMD EPYC, Intel Xeon).", "levels of the glass in our DFT code, once with HSE06 and twice with dielectric-dependent PBE0, 6 runs (110 atoms): 242 to 1,121 s each on 16 vCPUs (AMD EPYC, Intel Xeon)."]}